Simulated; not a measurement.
{"formula": "Bi4O7", "space_group": "P-1", "property": "Seebeck coefficient against doping and temperature", "of": {"carriers": "electrons"}, "method": {"name": "Boltzmann equation at a constant relaxation time, on HSE06's bands with spin–orbit coupling, as our own script fitted them to its levels and r²SCAN's", "program": "The DFT code and BoltzTraP2 26.3.1"}, "notes": ["BoltzTraP2 interpolated the bands from 340 k-points that symmetry leaves distinct, and misses further points near the edges by about 1 meV.", "Each mass is that of one parabolic band with as many electrons and the same conductivity or Seebeck coefficient.", "The values without an axis are for grains of all orientations side by side. In so low a symmetry the axes are the conductivity's principal ones, which are found anew at each doping and temperature.", "While one sign of carrier conducts, the coefficient depends on how the relaxation time changes with energy, and not on its length. The second set of values has scattering in proportion to the density of states, which in doped crystals missed measurements by more, nearly always falling short, and sometimes had the wrong sign.", "The highest power factor is sought among the dopings of 10¹⁷ to 10²¹ per cm³ that give the coefficient the carriers' own sign, and leave the Fermi level within 0.5 eV of the gap.", "Doping only moves the Fermi level in the static crystal's bands, which is crude at 10²¹ per cm³. Phonon drag and polarons are left out, and whether the crystal can be so doped or so heated isn't calculated.", "The remaining notes are on the crystal's structure and ground state.", "The gap in r²SCAN is typically 20 to 30% too narrow, by our tests."], "caution": "Some of these results are doubtful; see the notes after them.", "structure": {"cell": {"a": 6.768, "b": 7.008, "c": 7.817, "alpha": 72.69, "beta": 88.8, "gamma": 76.67}, "sites": [["Bi", "1a", 0, 0, 0], ["Bi", "1b", 0, 0, 0.5], ["Bi", "2i", 0.2631, 0.4889, 0.3807], ["Bi", "2i", 0.2739, 0.5193, 0.875], ["Bi", "2i", 0.4837, 0.0065, 0.7586], ["O", "2i", 0.1113, 0.9113, 0.7733], ["O", "2i", 0.1017, 0.6817, 0.535], ["O", "2i", 0.1063, 0.6836, 0.1304], ["O", "2i", 0.2861, 0.0463, 0.4372], ["O", "2i", 0.2844, 0.068, 0.0234], ["O", "2i", 0.4758, 0.3759, 0.6907], ["O", "2i", 0.4739, 0.3387, 0.132]], "relaxed_in": "r²SCAN", "starting_structure": "a measured one from the Crystallography Open Database"}, "values": {"net_doping_per_cm3": [1e+18, 1e+19, 1e+20, 1e+21], "seebeck_coefficient_microvolt_per_K": {"300 K": [-535, -337, -150, -32], "600 K": [-614, -416, -222, -62], "900 K": [-659, -461, -265, -86]}, "seebeck_coefficient_with_scattering_by_density_of_states_microvolt_per_K": {"300 K": [-497, -300, -116, 18], "600 K": [-567, -369, -174, 0], "900 K": [-609, -411, -214, -29]}, "seebeck_coefficient_by_axis_microvolt_per_K": {"best conducting": {"300 K": [-530, -332, -145, -28], "600 K": [-608, -410, -216, -58], "900 K": [-655, -456, -261, -84]}, "second": {"300 K": [-534, -336, -148, -29], "600 K": [-609, -411, -216, -59], "900 K": [-651, -453, -257, -83]}, "third": {"300 K": [-561, -363, -170, -44], "600 K": [-642, -444, -248, -74], "900 K": [-686, -487, -290, -93]}}, "conductivity_over_relaxation_time_1e18_per_ohm_m_s": {"300 K": [0.024, 0.24, 2.4, 16], "600 K": [0.022, 0.21, 2.1, 14], "900 K": [0.017, 0.17, 1.7, 11]}, "conductivity_over_relaxation_time_by_axis_1e18_per_ohm_m_s": {"best conducting": {"300 K": [0.042, 0.42, 4.1, 25], "600 K": [0.036, 0.36, 3.4, 21], "900 K": [0.028, 0.28, 2.7, 18]}, "second": {"300 K": [0.021, 0.21, 2.0, 13], "600 K": [0.018, 0.18, 1.7, 11], "900 K": [0.014, 0.14, 1.3, 8.8]}, "third": {"300 K": [0.0096, 0.097, 1.1, 10], "600 K": [0.011, 0.11, 1.1, 8.9], "900 K": [0.0096, 0.096, 0.95, 7.5]}}, "fermi_level_above_the_conduction_band_bottom_eV": {"300 K": [-0.1, -0.04, 0.04, 0.23], "600 K": [-0.25, -0.13, 0.0, 0.21], "900 K": [-0.43, -0.25, -0.07, 0.17]}, "conductivity_mass_in_electron_masses": {"300 K": [1.2, 1.2, 1.2, 1.8], "600 K": [1.3, 1.3, 1.4, 2.1], "900 K": [1.6, 1.6, 1.7, 2.5]}, "seebeck_mass_in_electron_masses": {"300 K": [1.4, 1.4, 1.3, 1.1], "600 K": [1.3, 1.3, 1.2, 1.0], "900 K": [1.2, 1.2, 1.2, 1.0]}, "highest_power_factor_over_relaxation_time_1e10_W_per_m_K2_s": {"300 K": 5.4, "600 K": 11, "900 K": 14}, "doping_at_that_power_factor_per_cm3": {"300 K": 1e+20, "600 K": 2e+20, "900 K": 3e+20}, "seebeck_coefficient_at_that_power_factor_microvolt_per_K": {"300 K": -152, "600 K": -167, "900 K": -180}, "gap_of_these_bands_eV": 2.14}, "ground_state": {"method": "r²SCAN", "program": "dft", "energy_above_hull_meV_per_atom": 0, "magnetic_order": "none"}, "notes_on_the_results": {"notes": ["The bands are r²SCAN's, corrected by a fit to HSE06's own levels at 37 k-points. Near the edges the fit misses a point that is left out of it by about 8 meV, on average.", "The bands have a gap of 2.14 eV, against a gap of 1.49 eV in r²SCAN with spin–orbit coupling.", "Within 0.3 eV of their bottom, the conduction bands have minima at the zone-boundary point k = (0.5, 0.5, 0) (one valley). Here k is in the reciprocal axes of the conventional cell. Near the valence band's top the fit misses one of HSE06's own levels by 27 meV. Valleys with a barrier of under 15 meV between them count as one."], "on_the_method": {"known_error": "In our only tests with gaps over 1 eV in r²SCAN, on three oxides and TiCoSb, whose gaps reach 2.2 eV, it fell short of all 14 measured coefficients, typically by a third."}}, "run_times": {"this_property": ["r²SCAN+SOC single point with band energies, 8 runs (22 atoms, 36 k-points): from 21 s (bands at 7 k-points) to 94 s (bands at 66 k-points) on 16 vCPUs, summing to 7.1 min.", "Gaussian-process model of a hybrid's correction to the bands, 3 runs: 2 s each on 4 vCPUs (AMD EPYC), summing to 6 s.", "HSE06+SOC single point with band energies, 4 runs (22 atoms, 12 k-points, light settings): from 88 s (bands at 6 k-points) to 2.2 min (bands at 9 k-points) on 32 vCPUs (AMD EPYC), summing to 7.5 min.", "BoltzTraP2, band interpolation and Boltzmann transport (22 atoms, 7 bands, 340 irreducible k-points): 7 s on 4 vCPUs (AMD EPYC).", "BoltzTraP2, band interpolation and search for valleys (22 atoms, 7 bands, 340 irreducible k-points): 4 s on 4 vCPUs (AMD EPYC).", "Together these used 5.9 vCPU-hours."]}}